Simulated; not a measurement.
{"formula": "Na2Mn(CO3)(PO4)", "space_group": "P2_1/m", "property": "electric field gradients and quadrupole couplings", "method": {"name": "r²SCAN+U (U = 1.7 eV on Mn)", "program": "dft", "known_error": "In our tests on 74 crystals, none a known magnet or with a U, 83 quadrupole couplings lay typically 10% from the measured ones, but small ones can be far off, and in four salts with nearly degenerate d orbitals Fe's Mössbauer splittings were mostly 1.6 to 3 times too large."}, "notes": ["The gradients are for atoms at rest. Vzz is the tensor's principal value of largest size. A coupling is the size of eQVzz/h, for the isotope's tabulated quadrupole moment Q (Stone, IAEA, INDC(NDS)-0833, 2021). A site's number counts its element's sites in the structure's order.", "The gradients are those of the magnetic state, whose order, uneven filling of the orbitals or slight distortion can give a site a gradient or an asymmetry that the structure's symmetry forbids. Where it makes a site's atoms differ, the largest is given. An NQR line leaves out the hyperfine field of that order, which would split it.", "The remaining notes are on the crystal's structure and ground state.", "In our tests on oxides, the gap in r²SCAN with a U missed measured ones by 0.5 eV on average, and was about as often too wide as too narrow.", "r²SCAN+U can choose the wrong magnetic order, or give one to a crystal that really has none."], "caution": "Some of these results are doubtful; see the notes after them.", "values": {"sites": {"Na": {"Vzz_1e21_V_per_m2": -1.05, "asymmetry": 0.79, "Vzz_axis": "towards a neighbouring O", "isotope": "23Na", "quadrupole_coupling_size_MHz": 2.65, "highest_NQR_line_MHz": 1.45}, "Mn": {"Vzz_1e21_V_per_m2": 4.04, "asymmetry": 0.03, "isotope": "55Mn", "quadrupole_coupling_size_MHz": 32.2, "highest_NQR_line_MHz": 9.66}, "C": {"Vzz_1e21_V_per_m2": 2.93, "asymmetry": 0.51}, "P": {"Vzz_1e21_V_per_m2": 1.82, "asymmetry": 0.05}, "O1": {"Vzz_1e21_V_per_m2": 10.3, "asymmetry": 0.5, "isotope": "17O", "quadrupole_coupling_size_MHz": 6.35, "highest_NQR_line_MHz": 1.82}, "O2": {"Vzz_1e21_V_per_m2": -11.9, "asymmetry": 0.86, "isotope": "17O", "quadrupole_coupling_size_MHz": 7.38, "highest_NQR_line_MHz": 2.0}, "O3": {"Vzz_1e21_V_per_m2": 9.17, "asymmetry": 0.71, "isotope": "17O", "quadrupole_coupling_size_MHz": 5.68, "highest_NQR_line_MHz": 1.58}, "O4": {"Vzz_1e21_V_per_m2": 11.0, "asymmetry": 0.59, "isotope": "17O", "quadrupole_coupling_size_MHz": 6.79, "highest_NQR_line_MHz": 1.92}, "O5": {"Vzz_1e21_V_per_m2": 8.49, "asymmetry": 0.32, "isotope": "17O", "quadrupole_coupling_size_MHz": 5.26, "highest_NQR_line_MHz": 1.55}, "O6": {"Vzz_1e21_V_per_m2": 9.73, "asymmetry": 0.24, "isotope": "17O", "quadrupole_coupling_size_MHz": 6.02, "highest_NQR_line_MHz": 1.79}}}, "structure": {"cell": {"a": 5.185, "b": 6.462, "c": 8.968, "beta": 90.37}, "sites": [["Na", "4f", 0.2257, 0.0057, 0.2679], ["Mn", "2e", 0.2292, 0.25, 0.857], ["C", "2e", 0.2892, 0.25, 0.5793], ["P", "2e", 0.6999, 0.25, 0.072], ["O", "2e", 0.0753, 0.25, 0.66], ["O", "2e", 0.2774, 0.25, 0.441], ["O", "2e", 0.3985, 0.25, 0.0499], ["O", "2e", 0.4946, 0.25, 0.6592], ["O", "2e", 0.8283, 0.25, 0.9192], ["O", "4f", 0.2246, 0.5582, 0.8367]], "relaxed_in": "r²SCAN+U (U = 1.7 eV on Mn)", "starting_structure": "a calculated one from the Materials Project"}, "ground_state": {"method": "r²SCAN+U", "program": "dft", "energy_above_hull_meV_per_atom": 0, "magnetic_order": "ferromagnetic", "kind_of_order_is_decided_in_this_method": false}, "notes_on_the_results": {"notes": ["Where the asymmetry is near 1, Vzz's sign and axis say little.", "The remaining notes are on the crystal's structure and ground state.", "The magnetic order is undecided, since the lowest states are too close to rank with confidence.", "The electrons with a U may settle in several states, and this is the lowest that a search found in this cell."]}, "run_times": {"this_property": ["r²SCAN+U single point with electric field gradients (24 atoms, 140 k-points, spin-polarised): 39 s on 16 vCPUs (AMD EPYC)."]}}